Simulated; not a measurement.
{"material": "Pm-3m LuMg(100) on I4/m Ti₅Te₄(110)", "family": "joints between two conductors", "design": {"substrate": "Ti5Te4", "film": "LuMg", "fit": 1}, "method": "One abrupt interface between two stoichiometric slabs in vacuum, at 0 K, with the film strained to the substrate. Indices are on the axes of each space group's standard setting. Each crystal was relaxed beforehand in r²SCAN+rVV10 in VASP. The learned potential PET-MAD ranked its faces and endings, and with D3 chose the arrangement, and but for magnetic metals and some other magnets set the film's thinning and inner displacements and each slab's far face, which DFT holds as they are. r²SCAN+rVV10 in our DFT code (PAW, 480 eV, dipole correction) relaxed up to 6 Å on each side of the interface, and the same atoms of each slab alone, for up to three pairs of endings. The values are those of the pair with the highest work of separation less the cost of its two cuts, which is the potential's less what the bare slabs gain in DFT.", "check_against_measurements": {"summary": "The works were compared with published values for 30 pairs. The 6 pairs of solid elements, whose values rest on estimated surface energies, were 0.27 J/m² off (root mean square), but the 24 of a metal on a carbide, nitride or boride, mostly measured as liquid drops and then raised by 28% (the median by which the solid metals' calculated surface energies exceed their liquids' measured surface tensions), were 1.3 J/m² too high on average, and their differences hardly beat predicting none (1.15 against 1.26 J/m²). The work functions of 41 faces, nearly all of elements, were 0.31 eV off, and 0.11 eV too low on average. Works between other compounds, and the distance, are unchecked. About a fifth of the library was added after this comparison: most of its magnets, ordered alloys and semimetals, every crystal of over 24 atoms, and those with Pr, Nd or a noble gas.", "properties": {"work of separation": {"bar": "missed, with an error in a change of 1.18 J/m², against a bar of 0.45 and 1.44 for predicting no change", "least_change_taken_as_resolved": "1.45 J/m²"}, "contact potential": {"bar": "missed, with an error in a change of 0.41 eV, against a bar of 0.30 and 0.82 for predicting no change", "least_change_taken_as_resolved": "0.45 eV"}}}, "known_limit": "Where our DFT code holds a lanthanide's 4f shell in the core, it uses pslibrary's PAW files with an added f projector. That projector was set by agreement with VASP, so a repeat in VASP isn't wholly independent.", "warnings": ["The 4f electrons of Lu are held in the core, as for a trivalent atom, by pslibrary's PAW files with an added f projector that was set by agreement with VASP.", "Nothing tests how far the two crystals would react in time, or whether this interface could be grown. Other faces, endings or oxygen contents can give very different values."], "substrate": {"formula": "Ti5Te4", "space_group": "I4/m", "lattice_lengths_A": [10.152, 10.152, 3.738], "face": "(110)", "cells_in_the_ending": 1, "outer_planes_before_relaxing": "TiTe, Te at 0.8 Å, Ti at 2.0 Å, Ti at 2.4 Å", "on_the_relaxed_bare_face": "each element's outermost atom lies at a depth of 0.0 Å for Te and 0.6 Å for Ti", "bare_work_function_eV": 3.81}, "film": {"formula": "LuMg", "space_group": "Pm-3m", "lattice_lengths_A": [3.71, 3.71, 3.71], "face": "(100)", "cells_in_the_ending": 1, "outer_planes_before_relaxing": "Lu, Mg at 1.9 Å", "on_the_relaxed_bare_face": "each element's outermost atom lies at a depth of 0.0 Å for Lu and 1.8 Å for Mg", "note": "The lattice lengths are the unstrained crystal's, and the bare levels the strained film's.", "bare_work_function_eV": 3.23}, "fit": "8 cells of LuMg(100) on 4 of Ti₅Te₄(110), with [001] along [1-1-1], in 107.3 Å² and 136 atoms; the film is strained by +0.0% and −2.5% in the plane and +1.4% along its normal", "values": {"work_of_separation_J_per_m2": 1.67, "shortest_distance_across_A": 2.86, "contact_potential_eV": -0.58}, "standard_errors": {}, "definitions": {"work_of_separation_J_per_m2": "The energy to part the interface into two relaxed slabs, with the film still strained.", "shortest_distance_across_A": "The shortest distance between an atom of the substrate and one of the film.", "contact_potential_eV": "The film's work function less the substrate's, on the bare faces that join."}, "search": ["the learned potential PET-MAD, with D3's dispersion, relaxed 32 placings of 2 pairs of endings, and has a work of separation of 1.91 J/m² for this one", "Ti₅Te₄ ends, before relaxing and in one cell of its face, in TiTe, Te at 0.8 Å, Ti at 2.0 Å, Ti at 2.4 Å", "LuMg ends, before relaxing and in one cell of its face, in Lu, Mg at 1.9 Å"], "other_endings": ["in the same DFT with LuMg ending in Mg, Lu at 1.9 Å, which ranks 0.88 J/m² behind: contact potential −0.29 eV and work of separation 0.78 J/m², with a bare work function of 3.52 eV for LuMg and Mg–Te nearest across (its joined cell's furthest atom, of Mg, moved 0.52 Å)"], "bonding": "shortest distance across 2.86 Å (Lu–Te, the film's atom first); contacts within 1.17 times their covalent radii and 0.7 Å of both atoms' shortest: Lu–Te 14.0 per nm² at 2.86–3.58 Å, Lu–Ti 9.3 per nm² at 3.03–3.63 Å", "structure": {"cell_A": [[-1.869, 7.179, 0.0], [-13.082, -7.179, 0.0], [0.0, 0.0, 40.32]], "symbols": "Te Ti Te Ti Ti Ti Te Ti Te Te Ti Te Ti Ti Ti Te Ti Te Te Ti Te Ti Ti Ti Te Ti Te Te Ti Te Ti Ti Ti Te Ti Te Te Ti Te Ti Ti Ti Te Ti Te Te Ti Te Ti Ti Ti Te Ti Te Te Ti Te Ti Ti Ti Te Ti Te Te Ti Te Ti Ti Ti Te Ti Te Mg Lu Mg Lu Mg Lu Mg Lu Mg Lu Mg Lu Mg Lu Mg Lu Mg Lu Mg Lu Mg Lu Mg Lu Mg Lu Mg Lu Mg Lu Mg Lu Mg Lu Mg Lu Mg Lu Mg Lu Mg Lu Mg Lu Mg Lu Mg Lu Mg Lu Mg Lu Mg Lu Mg Lu Mg Lu Mg Lu Mg Lu Mg Lu", "substrate_atoms": 72, "positions_from_the_learned_potential_A": [[-7.48, -1.58, 6.55], [-9.35, 0.38, 7.07], [-7.48, 2.4, 7.33], [-5.61, -2.29, 8.52], [-11.21, -0.04, 9.03], [-9.34, 2.22, 9.4], [-7.48, -2.45, 10.58], [-5.61, -0.45, 11.2], [-7.48, 1.59, 11.4], [-5.61, -1.59, 13.73], [-7.48, 0.45, 13.93], [-9.35, 2.43, 14.5], [-7.48, -2.24, 15.66], [-9.28, 0.04, 16.14], [-7.49, 2.24, 16.52], [-5.63, -2.43, 17.66], [-7.46, -0.49, 18.33], [-9.28, 1.64, 18.61], [-3.74, -1.58, 6.55], [-5.61, 0.38, 7.07], [-3.74, 2.4, 7.33], [-3.74, 4.89, 8.52], [-7.48, -0.04, 9.03], [-5.61, 2.22, 9.4], [-5.61, 4.72, 10.58], [-1.87, -0.45, 11.2], [-3.74, 1.59, 11.4], [-3.74, 5.59, 13.73], [-3.74, 0.45, 13.93], [-5.6, 2.43, 14.52], [-5.59, 4.95, 15.69], [-5.6, 0.01, 16.14], [-3.74, 2.27, 16.56], [-3.77, 4.76, 17.79], [-3.85, -0.46, 18.29], [-5.62, 1.66, 18.49], [-1.87, 5.59, 6.55], [-1.87, 0.38, 7.07], [-13.08, -4.78, 7.33], [-13.08, -2.29, 8.52], [-3.74, -0.04, 9.03], [-1.87, 2.22, 9.4], [-1.87, 4.72, 10.58], [-13.08, -0.45, 11.2], [-13.08, -5.59, 11.4], [-13.08, -1.59, 13.73], [-13.08, -6.72, 13.93], [-1.86, 2.44, 14.54], [-1.86, 4.95, 15.75], [-1.92, 0.01, 16.11], [-13.07, -4.9, 16.6], [-13.09, -2.42, 17.88], [-1.89, 6.76, 18.09], [-1.87, 1.54, 18.5], [-11.21, -1.58, 6.55], [-13.08, 0.38, 7.07], [-9.35, -4.78, 7.33], [-9.34, -2.29, 8.52], [-1.87, 7.14, 9.03], [-11.21, -4.96, 9.4], [-11.21, -2.45, 10.58], [-9.34, -0.45, 11.2], [-11.21, 1.59, 11.4], [-9.34, -1.59, 13.73], [-11.21, 0.45, 13.93], [-11.21, -4.74, 14.54], [-11.25, -2.23, 15.73], [-13.06, 0.02, 16.12], [-9.3, -4.93, 16.57], [-9.33, -2.41, 17.69], [-11.17, -0.44, 18.14], [-11.14, -5.62, 18.58], [-0.94, 0.56, 33.77], [-13.67, -0.78, 31.84], [-0.94, 0.56, 29.97], [-13.67, -0.78, 28.13], [-0.94, 0.56, 26.25], [-13.61, -0.78, 24.32], [-0.9, 0.68, 22.55], [-13.42, -0.78, 20.67], [-1.87, 4.15, 33.77], [-12.74, -4.37, 31.84], [-1.87, 4.15, 29.97], [-12.74, -4.37, 28.13], [-1.88, 4.15, 26.25], [-12.77, -4.37, 24.44], [-1.85, 4.14, 22.51], [-12.99, -4.36, 20.46], [-4.44, -0.33, 33.77], [-4.09, 5.5, 31.84], [-4.44, -0.33, 29.97], [-4.1, 5.5, 28.13], [-4.45, -0.33, 26.25], [-4.03, 5.53, 24.39], [-4.37, -0.38, 22.55], [-3.9, 5.72, 20.67], [-5.38, 3.25, 33.77], [-3.16, 1.91, 31.84], [-5.38, 3.26, 29.97], [-3.16, 1.91, 28.13], [-5.38, 3.26, 26.25], [-3.2, 1.92, 24.38], [-5.45, 3.4, 22.63], [-3.52, 2.06, 20.77], [-7.95, -1.23, 33.77], [-5.73, -2.58, 31.84], [-7.95, -1.23, 29.97], [-5.73, -2.58, 28.13], [-7.95, -1.23, 26.25], [-5.72, -2.54, 24.44], [-7.92, -1.54, 22.52], [-5.61, -2.49, 20.62], [-8.88, 2.36, 33.77], [-6.66, 1.01, 31.84], [-8.88, 2.36, 29.97], [-6.66, 1.01, 28.13], [-8.88, 2.36, 26.25], [-6.7, 0.98, 24.38], [-8.98, 2.51, 22.59], [-6.79, 0.92, 21.04], [-11.45, -2.13, 33.77], [-9.23, -3.47, 31.84], [-11.45, -2.13, 29.97], [-9.23, -3.47, 28.13], [-11.45, -2.13, 26.25], [-9.27, -3.48, 24.48], [-11.41, -2.4, 22.47], [-9.26, -3.68, 20.37], [-10.52, -5.72, 33.77], [-10.17, 0.12, 31.84], [-10.52, -5.72, 29.97], [-10.17, 0.12, 28.13], [-10.52, -5.72, 26.25], [-10.16, 0.07, 24.33], [-10.55, -5.59, 22.54], [-10.04, -0.09, 20.92]], "relaxed_positions_A": [[-7.48, -1.58, 6.55], [-9.35, 0.38, 7.07], [-7.48, 2.4, 7.33], [-5.61, -2.29, 8.52], [-11.21, -0.04, 9.03], [-9.34, 2.22, 9.4], [-7.48, -2.45, 10.58], [-5.61, -0.45, 11.2], [-7.48, 1.59, 11.4], [-5.61, -1.59, 13.73], [-7.48, 0.45, 13.93], [-9.36, 2.42, 14.51], [-7.48, -2.25, 15.64], [-9.34, 0.04, 16.14], [-7.51, 2.27, 16.53], [-5.65, -2.42, 17.65], [-7.5, -0.47, 18.33], [-9.28, 1.64, 18.62], [-3.74, -1.58, 6.55], [-5.61, 0.38, 7.07], [-3.74, 2.4, 7.33], [-3.74, 4.89, 8.52], [-7.48, -0.04, 9.03], [-5.61, 2.22, 9.4], [-5.61, 4.72, 10.58], [-1.87, -0.45, 11.2], [-3.74, 1.59, 11.4], [-3.74, 5.59, 13.73], [-3.74, 0.45, 13.93], [-5.61, 2.43, 14.53], [-5.59, 4.94, 15.68], [-5.62, 0.01, 16.12], [-3.74, 2.31, 16.55], [-3.78, 4.77, 17.77], [-3.86, -0.45, 18.27], [-5.63, 1.66, 18.47], [-1.87, 5.59, 6.55], [-1.87, 0.38, 7.07], [-13.08, -4.78, 7.33], [-13.08, -2.29, 8.52], [-3.74, -0.04, 9.03], [-1.87, 2.22, 9.4], [-1.87, 4.72, 10.58], [-13.08, -0.45, 11.2], [-13.08, -5.59, 11.4], [-13.08, -1.59, 13.73], [-13.08, -6.72, 13.93], [-1.85, 2.44, 14.55], [-1.85, 4.93, 15.74], [-1.88, 0.01, 16.11], [-13.06, -4.88, 16.6], [-13.08, -2.43, 17.85], [-1.88, 6.76, 18.12], [-1.88, 1.55, 18.49], [-11.21, -1.58, 6.55], [-13.08, 0.38, 7.07], [-9.35, -4.78, 7.33], [-9.34, -2.29, 8.52], [-1.87, 7.14, 9.03], [-11.21, -4.96, 9.4], [-11.21, -2.45, 10.58], [-9.34, -0.45, 11.2], [-11.21, 1.59, 11.4], [-9.34, -1.59, 13.73], [-11.21, 0.45, 13.93], [-11.22, -4.75, 14.55], [-11.26, -2.24, 15.71], [-13.06, 0.02, 16.13], [-9.32, -4.92, 16.58], [-9.33, -2.41, 17.66], [-11.15, -0.44, 18.2], [-11.13, -5.61, 18.61], [-0.89, 0.59, 33.92], [-13.62, -0.76, 31.99], [-0.89, 0.59, 30.11], [-13.62, -0.76, 28.28], [-0.89, 0.59, 26.4], [-13.56, -0.76, 24.45], [-0.83, 0.68, 22.59], [-13.36, -0.76, 20.68], [-1.82, 4.18, 33.92], [-12.69, -4.35, 31.99], [-1.82, 4.18, 30.11], [-12.69, -4.35, 28.28], [-1.83, 4.18, 26.4], [-12.72, -4.35, 24.54], [-1.83, 4.19, 22.56], [-13.0, -4.31, 20.44], [-4.39, -0.31, 33.92], [-4.04, 5.52, 31.99], [-4.39, -0.31, 30.11], [-4.05, 5.53, 28.28], [-4.4, -0.31, 26.4], [-3.98, 5.56, 24.52], [-4.36, -0.39, 22.66], [-3.89, 5.76, 20.66], [-5.33, 3.28, 33.92], [-3.11, 1.93, 31.99], [-5.33, 3.28, 30.11], [-3.11, 1.94, 28.28], [-5.33, 3.28, 26.4], [-3.14, 1.93, 24.47], [-5.42, 3.46, 22.67], [-3.49, 2.01, 20.81], [-7.9, -1.21, 33.92], [-5.68, -2.55, 31.99], [-7.9, -1.21, 30.11], [-5.68, -2.55, 28.28], [-7.9, -1.2, 26.4], [-5.67, -2.52, 24.6], [-7.87, -1.49, 22.64], [-5.62, -2.41, 20.62], [-8.83, 2.38, 33.92], [-6.61, 1.04, 31.99], [-8.83, 2.38, 30.11], [-6.62, 1.04, 28.28], [-8.83, 2.38, 26.4], [-6.65, 1.01, 24.49], [-8.93, 2.56, 22.66], [-6.75, 0.98, 21.05], [-11.4, -2.1, 33.92], [-9.18, -3.45, 31.99], [-11.4, -2.1, 30.11], [-9.18, -3.45, 28.28], [-11.4, -2.1, 26.4], [-9.22, -3.45, 24.62], [-11.35, -2.37, 22.54], [-9.22, -3.65, 20.36], [-10.47, -5.69, 33.92], [-10.12, 0.14, 31.99], [-10.47, -5.69, 30.11], [-10.12, 0.14, 28.28], [-10.47, -5.69, 26.4], [-10.12, 0.12, 24.46], [-10.51, -5.56, 22.6], [-9.97, -0.05, 20.96]], "largest_force_eV_per_A": 0.024}, "run_times": ["structure search with the learned potential PET-MAD and D3 (136 atoms): 114 s on 16 vCPUs (Intel Xeon).", "r²SCAN+rVV10 relaxation of a slab in our DFT code, 4 runs (64 to 136 atoms): 132 to 2,477 s each on 16 vCPUs (AMD EPYC, Intel Xeon).", "r²SCAN+rVV10 single point of a slab in our DFT code, 4 runs (64 to 136 atoms): 117 to 2,482 s each on 16 vCPUs (AMD EPYC, Intel Xeon).", "r²SCAN+rVV10 relaxation of a slab in our DFT code (72 atoms): 46 s on 16 vCPUs (Intel Xeon).", "r²SCAN+rVV10 single point of a slab in our DFT code (72 atoms): 34 s on 16 vCPUs (AMD EPYC)."]}